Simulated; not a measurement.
{"material": "A free film of cubic (Fm-3m) HfO2 with (111) faces, 5 layers of cations thick, at -3% biaxial strain, bare", "series": ["A free film of cubic (Fm-3m) HfO2 with (111) faces, 5 layers of cations thick, bare. What changes is the strain.", "A free film of HfO2 with faces that come from the fluorite cube's {111}, 5 layers of cations thick, at -3% biaxial strain, bare. What changes is the phase and its face.", "A free film of a compound in the phase cubic (Fm-3m) with (111) faces, 5 layers of cations thick, at -3% biaxial strain, bare. What changes is the compound."], "method": "Plane-wave PAW DFT in VASP 6.6.1, with static nuclei and a 600 eV cutoff, on a neutral periodic film of Hf20O40 with 14 Å of vacuum and a dipole correction. It was cut from the crystal's r²SCAN+rVV10 structure (indexed on a cell of 5.040, 5.040 and 5.040 Å at 90.0°, 90.0° and 90.0°), with a face of 6.914 × 6.914 Å at 60.0°. Energies are on a 1×2 k-mesh that is shifted off Γ. Levels are on a 2×2 one with Γ, which can miss a band's edge, and so are HSE06's energies, as differences from r²SCAN+rVV10's. One-shot HSE06 is HSE06's energy and levels on r²SCAN+rVV10's orbitals, without self-consistency. There is no vibrational energy, substrate or electrode. The learned potential PET-MAD, with an electrostatic term of ours, relaxed 232 arrangements of a face on 1 cut between the layers of cations, with the inside held, and then 16 whole films. It also relaxed 4 starts made from the forms that like films take at another thickness or strain, in a smaller cell or in a like compound. With steps from PET-MAD, r²SCAN+rVV10 relaxed 3 structures, and this is the lowest that keeps the phase. The others ended -0.57 and -0.67 eV from it. No larger cell was searched, and no other phase unless this film or a like one fell into it. It was held to the symmetry that it was cut with. The other functionals' values are single points on that structure and on its crystal's. By our own marks, a film keeps its phase if at most a twentieth of its middle layers' bonds break, as few are new, and as vectors they lie within 0.11 Å of the crystal's on average. A bond that moves by over 1.2 Å counts as broken.", "known_errors": ["r²SCAN+rVV10's bare surface energies, as means over Wulff shapes, against 17 measured on oxides, nearly all by calorimetry on powders: 28% off on average (our mark is 25%), and 7 are too large in size; the changes between them are 79% off (mark 50%), and 37 of 49 go the right way. This missed our marks. The measurements disagree too: monoclinic ZrO2 has 3.45 J/m² by its heat of solution (Radha et al., 2009), and 1.93 by that of adsorbing water (Drazin and Castro, 2015).", "r²SCAN+rVV10's shifts of the outer atoms, against 18 from diffraction on TiO2, Al2O3, MgO and ZnO: 64% off on average (our mark is 40%), and 12 are too large in size; 16 of 18 have the right sign. This missed our marks.", "The crystals' ionisation energies in HSE06, one-shot or self-consistent, against 9 from photoemission on oxides and GaN: 7% off on average (our mark is 10%), and 3 are too large in size; the changes between them are 71% off (mark 50%), and 24 of 27 go the right way. This missed our marks.", "A search with twice the effort, from another seed, found a lower form, by over 0.02 J/m², in 0 of 40 bare films that keep their phase. The largest gain was 0.00 J/m², or 0% of their mean surface energy.", "The records give the forms so found, but a film with no such start may have missed as much.", "In PBEsol, Quantum ESPRESSO's energies for each area differ from VASP's by 1.1% on average, in 82 of our bare films.", "On average over the 348 of our bare HfO2 films that had both, one-shot HSE06 differs from self-consistent HSE06 by 0.3% in the energy for each area, +0.05 eV (+0.6%) in the ionisation energy and +0.13 eV (+2.5%) in the gap.", "Another code, our DFT code, with its own PAW files, puts the polar, antipolar and tetragonal crystals' r²SCAN+rVV10 energies over the monoclinic's within 2.1 meV per cation of VASP's, and within 3.5%."], "thickness_at_the_crystal's_density_nm": 1.51, "r²SCAN+rVV10_phase": "Of the 64 bonds that its middle has as cut, it has broken 0, and it has made 0 new. As vectors they lie 0.00 Å from the crystal's. The coordination there is 7.9. So it keeps its phase, but only while its symmetry is held. Without its symmetry, the lowest film that was found lies 0.67 eV a cell (34 meV per cation) lower in r²SCAN+rVV10, at the same lattice. Of the 64 bonds that that one's middle has as cut, it has broken 6, and it has made 0 new. As vectors they lie 0.35 Å from the crystal's. The coordination there is 6.4. So it has left its phase, as it was cut. Of the compound's crystals that we calculated, each turned and strained to fit, the nearest to its middle is tetragonal (P4₂/nmc), with the atoms a root-mean-square 0.12 Å off, and the next is cubic P-43m (the rhombohedral R3m phase before any strain), at 0.21 Å.", "energies": {"about": "The film's energy over that of its crystal under the same strain, for the area of its two faces, so it's their mean.", "surface_energy_J_per_m2": {"r²SCAN+rVV10": 1.035, "r²SCAN": 0.77, "PBEsol": 0.743, "LDA": 1.009, "one-shot HSE06": 0.659, "spread_as_percent_of_the_main_value": 36}, "the_compound's_usual_phase": "monoclinic (P2₁/c)", "the_film's_energy_over_that_phase's_crystal_meV_per_cation": {"r²SCAN+rVV10": 535.5, "r²SCAN": 504.9, "PBEsol": 456.0, "LDA": 459.7, "one-shot HSE06": 474.7}, "its_own_crystal's_part_of_that_meV_per_cation": {"r²SCAN+rVV10": 268.1, "r²SCAN": 306.0, "PBEsol": 264.1, "LDA": 199.0, "one-shot HSE06": 304.4}}, "r²SCAN+rVV10_stress": {"about": "The film's stress beyond its crystal's, as the mean of its two faces. It's positive where a face would shrink, and x is along the cell's first axis.", "surface_stress_N_per_m": {"xx": 6.39, "yy": 6.38, "xy": -0.01}, "the_crystal's_own_GPa": {"xx": -11.05, "yy": -11.09, "xy": -0.04}}, "levels_eV": {"the_top's_vacuum_over_the_bottom's": {"r²SCAN+rVV10": 0.0, "r²SCAN": 0.0, "PBEsol": 0.0, "LDA": 0.0}, "about_the_edges": "Against the vacuum beside each face. The film's own edges are its last filled and first empty levels, wherever in the film they lie. The crystal's edges are those of the bulk, placed by the mean potential at the middle layers' cations, so they leave out surface states and confinement.", "the_film's_own_edges": {"r²SCAN+rVV10": {"top": {"ionisation_energy": 7.54, "electron_affinity": 2.94}, "bottom": {"ionisation_energy": 7.54, "electron_affinity": 2.94}, "gap": 4.59}, "one-shot HSE06": {"top": {"ionisation_energy": 8.25, "electron_affinity": 2.48}, "bottom": {"ionisation_energy": 8.25, "electron_affinity": 2.48}, "gap": 5.77}}, "the_crystal's_edges": {"r²SCAN+rVV10": {"top": {"ionisation_energy": 7.47, "electron_affinity": 3.08}, "bottom": {"ionisation_energy": 7.47, "electron_affinity": 3.08}, "gap": 4.38}, "one-shot HSE06": {"top": {"ionisation_energy": 8.17, "electron_affinity": 2.63}, "bottom": {"ionisation_energy": 8.17, "electron_affinity": 2.63}, "gap": 5.54}}}, "r²SCAN+rVV10_structure": {"about": "Coordinations are Hoppe's effective ones, with their weighted bond lengths. An anion's charge is Bader's, with its hydrogens'. A face's anions are those down to 1.2 Å under its outer layer of cations.", "space_group_within_0.05_A": "P-3m1", "its_cut_leaves_two_like_faces": true, "the_crystal": {"coordination": 7.9, "bond_A": 2.163, "bader_charge_e": 2.69, "anions": ["8 O on 4 cations at 2.17 Å, -1.35 e"]}, "layers_of_cations_from_the_top": {"coordination": [7.0, 7.9, 7.9, 7.9, 7.0], "bond_A": [2.16, 2.161, 2.164, 2.161, 2.16], "bader_charge_e": [2.68, 2.69, 2.69, 2.69, 2.68]}, "spacings_between_them_A": [2.981, 3.029, 3.029, 2.981], "their_changes_from_the_crystal's_percent": [-1.4, 0.2, 0.2, -1.4], "each_face's_anions_and_any_foreign_ones_inside": {"top": ["4 O on 3 cations at 2.17 Å, -1.34 e", "4 O on 4 cations at 2.16 Å, -1.35 e"], "bottom": ["4 O on 3 cations at 2.17 Å, -1.34 e", "4 O on 4 cations at 2.16 Å, -1.35 e"]}, "cell_A": [[6.914, 0.0, 0.0], [3.457, 5.987, 0.0], [0.0, 0.0, 27.7]], "fractional_positions": {"O": "0.5000 0.5000 0.7476; 0.0000 0.0000 0.7476; 0.5000 0.0000 0.7476; 0.0000 0.5000 0.7476; 0.6667 0.6667 0.6888; 0.1667 0.1667 0.6888; 0.1667 0.6667 0.6888; 0.6667 0.1667 0.6888; 0.8333 0.8333 0.6377; 0.3333 0.3333 0.6377; 0.8333 0.3333 0.6377; 0.3333 0.8333 0.6377; 0.0000 0.0000 0.5811; 0.5000 0.5000 0.5811; 0.5000 0.0000 0.5811; 0.0000 0.5000 0.5811; 0.1667 0.1667 0.5282; 0.6667 0.6667 0.5282; 0.1667 0.6667 0.5282; 0.6667 0.1667 0.5282; 0.3333 0.3333 0.4718; 0.8333 0.8333 0.4718; 0.8333 0.3333 0.4718; 0.3333 0.8333 0.4718; 0.5000 0.5000 0.4189; 0.0000 0.0000 0.4189; 0.5000 0.0000 0.4189; 0.0000 0.5000 0.4189; 0.6667 0.6667 0.3623; 0.1667 0.1667 0.3623; 0.1667 0.6667 0.3623; 0.6667 0.1667 0.3623; 0.8333 0.8333 0.3112; 0.3333 0.3333 0.3112; 0.8333 0.3333 0.3112; 0.3333 0.8333 0.3112; 0.5000 0.5000 0.2524; 0.0000 0.0000 0.2524; 0.5000 0.0000 0.2524; 0.0000 0.5000 0.2524", "Hf": "0.3333 0.3333 0.7170; 0.3333 0.8333 0.7170; 0.8333 0.3333 0.7170; 0.8333 0.8333 0.7170; 0.6667 0.6667 0.6093; 0.6667 0.1667 0.6093; 0.1667 0.6667 0.6093; 0.1667 0.1667 0.6093; 0.0000 0.0000 0.5000; 0.0000 0.5000 0.5000; 0.5000 0.0000 0.5000; 0.5000 0.5000 0.5000; 0.3333 0.3333 0.3907; 0.3333 0.8333 0.3907; 0.8333 0.3333 0.3907; 0.8333 0.8333 0.3907; 0.6667 0.6667 0.2830; 0.6667 0.1667 0.2830; 0.1667 0.6667 0.2830; 0.1667 0.1667 0.2830"}}, "run_times": ["a crystal's r²SCAN+rVV10 relaxation in VASP, with steps from PET-MAD, 7 runs (12 atoms): 264 to 524 s each on 8 vCPUs (AMD EPYC, Intel Xeon).", "a search of the faces with the learned potential PET-MAD, 2 runs (60 atoms): 283 to 320 s each on 16 vCPUs (Intel Xeon).", "a film's r²SCAN+rVV10 relaxation in VASP, with steps from PET-MAD, 4 runs (60 atoms): 613 to 2,170 s each on 16 vCPUs (AMD EPYC).", "relaxations with the learned potential PET-MAD, 2 runs (60 atoms): 75 to 115 s each on 8 vCPUs (AMD EPYC, Intel Xeon).", "a film's single points in VASP, in r²SCAN+rVV10, r²SCAN, PBEsol and the LDA, with Bader's charges by critic2 (60 atoms): 994 s on 16 vCPUs (AMD EPYC).", "a film's one-shot HSE06 single point in VASP, after one in r²SCAN+rVV10 (60 atoms): 1,100 s on 16 vCPUs (Intel Xeon).", "a crystal's single points in VASP, in r²SCAN+rVV10, r²SCAN, PBEsol and the LDA, with Bader's charges by critic2, 3 runs (12 atoms): 202 to 262 s each on 8 vCPUs (AMD EPYC, Intel Xeon).", "a crystal's one-shot HSE06 single point in VASP, after one in r²SCAN+rVV10, 4 runs (12 atoms): 135 to 287 s each on 8 vCPUs (AMD EPYC, Intel Xeon).", "a crystal's r²SCAN+rVV10 relaxation in VASP, with steps from PET-MAD, 3 runs (12 to 24 atoms): 415 to 482 s each on 16 vCPUs (AMD EPYC).", "a crystal's single points in VASP, in r²SCAN+rVV10, r²SCAN, PBEsol and the LDA, with Bader's charges by critic2 (12 atoms): 176 s on 16 vCPUs (AMD EPYC)."]}